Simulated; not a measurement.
{"formula": "Cu2VO3(PO4)", "space_group": "Cm", "property": "dielectric response", "method": {"name": "r²SCAN finite displacements for the vibrations and the Born charges, by forces and Berry phases, and HSE06 perturbation theory for the electronic permittivity, at 0 K, in its magnetic order", "program": "dft", "known_error": "In our tests of this method on magnetic insulators in which HSE06 gave a value, most of them with a U, the electronic permittivity was typically 5% from the measured one (12 crystals, whose mean errors reached 10%), and the static one typically 7% (15, many measured at room temperature, whose mean errors reached 21%)."}, "notes": ["Perturbation theory here doesn't take r²SCAN with spin, so the electronic permittivity is HSE06's, on the same structure.", "The indices and the reflectance, at normal incidence, hold well below the gap and above the vibrations, and the polarisability is by Clausius and Mossotti's relation. A single permittivity is a mean over directions, and the single index and the reflectance follow from the mean electronic permittivity. The principal indices are listed lowest first, and the birefringence is their spread.", "Tensors have x along a and y in the plane of a and b, and a Born tensor is that of the atom at its site's listed position, with a row for each direction of the field. An element's sites are numbered in the structure's order.", "The listed frequencies are harmonic, at Γ and transverse, with each degenerate set given once. Stability away from Γ wasn't calculated.", "The static permittivity is for a cell that keeps its shape, so it leaves out any part from a piezoelectric strain.", "The remaining notes are on the crystal's structure and ground state.", "r²SCAN can choose the wrong magnetic order, or give one to a crystal that really has none."], "caution": "Some of these results are doubtful; see the notes after them.", "values": {"static_permittivity": 8.24, "electronic_permittivity": 3.69, "ionic_permittivity": 4.55, "refractive_index": 1.92, "principal_refractive_indices": [1.786, 1.981, 1.989], "birefringence": 0.203, "reflectance_below_the_gap": 0.099, "electronic_polarisability_Å3_per_formula_unit": 14.9, "static_permittivity_tensor": [[7.5, 0, -1.51], [0, 7.73, 0], [-1.51, 0, 9.49]], "electronic_permittivity_tensor": [[3.27, 0, 0.24], [0, 3.93, 0], [0.24, 0, 3.87]], "born_charges_e": [{"site": "Cu", "mean": 2.17, "tensor": [[1.65, -0.01, 0.29], [-0.29, 2.65, 0.13], [0.4, -0.09, 2.21]]}, {"site": "V", "mean": 4.38, "tensor": [[3.77, 0, 0.36], [0, 4.35, 0], [-0.27, 0, 5.03]]}, {"site": "P", "mean": 4.54, "tensor": [[4.75, 0, 0.1], [0, 4.24, 0], [-0.16, 0, 4.62]]}, {"site": "O1", "mean": -1.94, "tensor": [[-1.28, 0, -1.1], [0, -1.1, 0], [-1.23, 0, -3.45]]}, {"site": "O2", "mean": -2.14, "tensor": [[-4.34, 0, 0.93], [0, -0.86, 0], [1.06, 0, -1.21]]}, {"site": "O3", "mean": -2.0, "tensor": [[-1.68, 0, -1.04], [0, -1.71, 0], [-0.74, 0, -2.61]]}, {"site": "O4", "mean": -1.87, "tensor": [[-1.35, 0.03, 0], [0.04, -2.45, -0.83], [0.02, -1.04, -1.81]]}, {"site": "O5", "mean": -1.72, "tensor": [[-0.91, 0.09, 0.08], [0.22, -2.66, -1.45], [0.25, -1.54, -1.58]]}], "infrared_active_frequencies_cm-1": [64, 71, 87, 142, 148, 167, 194, 197, 254, 259, 282, 298, 339, 365, 367, 401, 405, 444, 458, 509, 514, 568, 635, 786, 863, 887, 949, 1016, 1036, 1095], "permittivity_that_each_adds": [0.11, 0.12, 1.22, 0.0, 0.22, 0.11, 0.23, 0.01, 0.0, 0.05, 0.0, 0.36, 0.06, 0.1, 0.15, 0.0, 0.04, 0.04, 0.2, 0.01, 0.02, 0.12, 0.06, 0.43, 0.2, 0.25, 0.1, 0.16, 0.06, 0.13], "other_optical_frequencies_cm-1": [], "highest_polar_longitudinal_frequency_cm-1": 1170}, "structure": {"cell": {"a": 7.282, "b": 8.116, "c": 4.823, "beta": 112.05}, "sites": [["Cu", "4b", 0, 0.1851, 0], ["V", "2a", 0.3064, 0, 0.5978], ["P", "2a", 0.7028, 0, 0.4132], ["O", "2a", 0.1126, 0, 0.2523], ["O", "2a", 0.5268, 0, 0.5238], ["O", "2a", 0.8929, 0, 0.7058], ["O", "4b", 0.196, 0.3436, 0.2366], ["O", "4b", 0.2968, 0.1659, 0.7964]], "relaxed_in": "r²SCAN", "starting_structure": "a calculated one from the Open Quantum Materials Database"}, "ground_state": {"method": "r²SCAN", "program": "dft", "energy_above_hull_meV_per_atom": 8, "magnetic_order": "antiferromagnetic"}, "notes_on_the_results": {"notes": ["Of the 4.55 that the ions add to the mean permittivity, 1.22 comes from the vibration at 87 cm⁻¹ (kinetic energy 43% O and 42% Cu) and 0.43 from that at 786 cm⁻¹ (75% O and 23% V). The lowest vibration that adds 0.1 or more is at 64 cm⁻¹ (87% Cu and 12% O), and adds 0.11. The polar vibrations' mean frequency, weighted by what each adds and taken over inverse squares, is 137 cm⁻¹.", "The lowest optical vibration's kinetic energy is 87% Cu and 12% O, and the highest one's 59% O and 41% P.", "Where the gap without exact exchange is narrow or closed, as it is here, HSE06's electronic permittivity can be far off.", "For comparison, the crystal was relaxed again and calculated wholly in PBEsol, with a U of 7 eV on Cu and 2.4 eV on V. Its volume there is the same. Its gap on the k-mesh is then 1.79 eV. That gives a mean electronic permittivity of 4.56 and a static one of 10.3, with the lowest vibration at 45 cm⁻¹. That relaxation, and any run in PBEsol with phonons or Berry phases, count in this record's times, but not in its values.", "The remaining notes are on the crystal's structure and ground state.", "The crystal's relaxation moved far from the starting structure.", "Without a U, the gap in r²SCAN of a compound with moments on an open d shell can be several times too narrow."]}, "run_times": {"this_property": ["r²SCAN finite-difference Γ-point phonons with their ground state (22 atoms, 108 k-points, spin-polarised): 21 min on 16 vCPUs (AMD EPYC).", "r²SCAN single point with Berry-phase polarisation, 39 runs (22 atoms, 240 k-points, spin-polarised): 41 to 90 s each on 16 vCPUs (AMD EPYC), summing to 44 min.", "HSE06 single point (22 atoms, 36 k-points, spin-polarised): 86 s on 16 vCPUs (AMD EPYC).", "HSE06 DFPT permittivity and Born charges with their ground state (22 atoms, 36 k-points, further k-points of its own for the field's response, spin-polarised): 9.1 min on 32 vCPUs (AMD EPYC).", "PBEsol+U single point, 4 runs (22 atoms, spin-polarised): from 12 s (20 k-points, light settings) to 33 s (40 k-points) on 4 vCPUs (AMD EPYC), summing to 92 s.", "PBEsol+U single point (22 atoms, 144 k-points, spin-polarised): 30 s on 16 vCPUs (AMD EPYC).", "PBEsol+U search for the lowest filling of the orbitals, 2 runs (22 atoms, 12 k-points, spin-polarised, light settings): 12 to 37 s each on 4 vCPUs (AMD EPYC).", "PBEsol+U relaxation (22 atoms, 40 k-points, spin-polarised, 8 steps): 26 s on 16 vCPUs (AMD EPYC).", "PBEsol+U single point with band energies, 3 runs (22 atoms, 144 k-points, spin-polarised): from 31 s (bands at 31 k-points) to 55 s (bands at 104 k-points) on 16 vCPUs (AMD EPYC), summing to 2.0 min.", "PBEsol+U DFPT Γ-point phonons, permittivity and Born charges with their ground state (22 atoms, 60 k-points, further k-points of its own for the field's response, spin-polarised): 3.5 min on 16 vCPUs (AMD EPYC).", "Together these used 25 vCPU-hours."]}}